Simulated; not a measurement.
{"formula": "Bi10Te3", "space_group": "R-3m", "property": "surface energy and work function", "of": {"face": "(1 0 -1 13)", "termination": "Bi10Te3, with Bi10Te3 at 3.27 Å beneath it as cut"}, "method": {"name": "r²SCAN+rVV10 on a slab", "program": "dft", "known_error": "In our r²SCAN tests, work functions were 0.2 eV too low on average and up to 0.7 (37 faces of 16 crystals), and five elements' mean surface energies within 21% of measurement; compounds' are untested."}, "notes": ["The surface stress is rough: in our test on one face of a metal, it went from 0.8 to 1.9 N/m with the mesh and the thickness.", "Layers, chains or molecules can stay where the learned potential left them, with forces under the limit, so the outer atoms' moves are unsure.", "The slab is bare and stoichiometric. A learned potential (PET-OMat) chose its cut and starting positions, from which r²SCAN+rVV10 relaxed it, with its middle held. A reconstruction may have been missed, and no other thickness was tried.", "The values leave out spin–orbit coupling."], "caution": "The crystal's structure or ground state is in some doubt; see the notes after the results.", "values": {"surface_energy_J_per_m2": 0.46, "work_function_eV": 4.12, "tensile_surface_stress_averaged_over_directions_N_per_m": -0.1, "outer_atoms_move_out_from_slab_middle_A": {"Te": {"least": -0.33, "greatest": -0.03}, "Bi": {"least": -0.46, "greatest": -0.01}}}, "structure": {"cell": {"a": 4.479, "c": 79.281}, "sites": [["Bi", "6c", 0, 0, 0.0784], ["Bi", "6c", 0, 0, 0.151], ["Bi", "6c", 0, 0, 0.2344], ["Bi", "6c", 0, 0, 0.3083], ["Bi", "6c", 0, 0, 0.4638], ["Te", "3a", 0, 0, 0], ["Te", "6c", 0, 0, 0.3795]], "relaxed_in": "r²SCAN+rVV10", "starting_structure": "a calculated one, made by putting other elements into a structure from the Materials Project or the Crystallography Open Database and relaxing it with the learned potential PET-OMat", "slab": {"atoms": 52, "thickness_A": 13.1, "surface_cell": {"a": 4.48, "b": 31.4, "gamma": 94.1}}}, "ground_state": {"method": "r²SCAN+rVV10", "program": "dft", "energy_above_hull_meV_per_atom": 6, "magnetic_order": "none"}, "notes_on_the_results": {"notes": ["The cut breaks 2.9 Bi–Bi (3.06 Å) and 2.9 Bi–Te (3.08 to 3.26 Å) bonds per nm², besides 2.1 Bi–Bi (3.59 to 3.60 Å) and 1.4 Bi–Te (3.63 Å) contacts, for the two new faces together.", "The remaining notes are on the crystal's structure and ground state.", "The ground state's bands, in r²SCAN+rVV10, touch or overlap only slightly, and that functional can close a real gap."]}, "run_times": {"this_property": ["The learned potential PET-OMat, first guess at the structure, which DFT may not use (13 atoms): 12 s on 4 vCPUs (AMD EPYC).", "The learned potential PET-OMat, screening and relaxations of candidate slabs, 3 runs (at most 128 atoms): from 59 s (1 face) to 7.3 min (16 faces) on 16 vCPUs (AMD EPYC), summing to 10 min.", "r²SCAN+rVV10 relaxation in a fixed cell, 4 runs (cell with vacuum): from 14 s (13 atoms, 81 k-points, 5 steps) to 5.2 min (39 atoms, 18 k-points, 20 steps) on 16 vCPUs (AMD EPYC), summing to 10 min.", "r²SCAN+rVV10 single point, 5 runs: from 13 s (13 atoms, 169 k-points, cell with vacuum) to 1.8 min (52 atoms, 26 k-points, cell with vacuum) on 16 vCPUs (AMD EPYC), summing to 6.5 min.", "r²SCAN+rVV10 single point (13 atoms, 507 k-points): 30 s on 16 vCPUs (AMD EPYC).", "r²SCAN+rVV10 single point (13 atoms, 520 k-points): 2.5 min on 4 vCPUs (Intel Xeon 6975P-C).", "Together these used 7.4 vCPU-hours.", "These runs were for 4 cuts of its faces together."]}}